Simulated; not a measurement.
{"formula": "Ba4AgInO", "space_group": "Cmcm", "property": "plasma frequency and Fermi velocity", "method": {"name": "r²SCAN", "program": "The DFT code and BoltzTraP2 26.3.1", "known_error": "In our tests on 28 metals, its plasma frequencies missed the measured ones by 13% in the median and were mostly too high, most of all in the magnets Fe and FeSn, at 1.7 and 2.6 times the measured."}, "notes": ["BoltzTraP2 interpolated the bands from 505 irreducible k-points. The sums over the Fermi surface are at 300 K, without spin–orbit coupling. The plasma frequency is Drude's, unscreened. All electrons are taken to have one mean free path λ, which isn't calculated. Correlations that make electrons heavier are left out.", "These are the figures of the magnetic order that is given, and can change much with that order."], "caution": "The crystal's structure or ground state is in some doubt; see the notes after the results.", "structure": {"cell": {"a": 7.427, "b": 18.442, "c": 7.616}, "sites": [["Ba", "4c", 0, 0.065, 0.25], ["Ba", "4c", 0, 0.4154, 0.25], ["Ba", "8d", 0.25, 0.25, 0], ["Ag", "4c", 0, 0.8794, 0.25], ["In", "4c", 0, 0.6135, 0.25], ["O", "4c", 0, 0.2732, 0.25]], "relaxed_in": "r²SCAN", "starting_structure": "a calculated one from the Alexandria database"}, "values": {"plasma_frequency_eV": 2.13, "rms_fermi_velocity_1e5_m_per_s": 2.86, "resistivity_times_mean_free_path_1e-16_ohm_m2": 35.2, "lowest_plasma_frequency_eV": 1.54, "highest_plasma_frequency_eV": 2.68, "resistivity_times_mean_free_path_along_best_axis_1e-16_ohm_m2": 23.5, "resistivity_times_mean_free_path_along_worst_axis_1e-16_ohm_m2": 65.8, "spin_polarisation_of_current_percent": 2}, "ground_state": {"method": "r²SCAN", "program": "dft", "energy_above_hull_meV_per_atom": 98, "magnetic_order": "ferromagnetic", "kind_of_order_is_decided_in_this_method": false}, "notes_on_the_results": {"notes": ["The plasma frequency is 2.68 eV along c, 2.00 along a and 1.54 along b, with a root mean square of 2.13.", "The resistivity times λ is 23.5 × 10⁻¹⁶ Ω m² along c, 36.5 along a and 65.8 along b, with a harmonic mean of 35.2.", "The mean plasma frequency is 1.52 eV for the majority spin and 1.49 eV for the minority spin, which add in squares. In these sums the two spins have 0.52 and 0.27 states per eV and atom, with root-mean-square velocities of 2.52 and 3.43 × 10⁵ m/s. With one relaxation time, the current's spin polarisation is 2%, in favour of the majority spin.", "The remaining notes are on the crystal's structure and ground state.", "The magnetic order is undecided, since no order with opposed spins was tried. DFT often gives a metal weak moments that the real one lacks, so this one's may not be real."]}, "run_times": {"this_property": ["r²SCAN single point with band energies, 7 runs (14 atoms, 200 k-points, spin-polarised): from 39 s (bands at 37 k-points) to 4.1 min (bands at 320 k-points) on 16 vCPUs (Intel Xeon), summing to 16 min.", "BoltzTraP2, band interpolation and Boltzmann transport, 4 runs (14 atoms): from 3 s (17 bands, 37 irreducible k-points) to 4 s (17 bands, 505 irreducible k-points) on 4 vCPUs (AMD EPYC), summing to 13 s.", "Together these used 4.4 vCPU-hours."]}}